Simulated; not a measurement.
{"formula": "MgSO4", "space_group": "I-4", "property": "spin–orbit splittings at the band edges", "method": {"name": "r²SCAN with spin–orbit coupling", "program": "dft", "known_error": "In our tests on 11 semiconductors with no atom heavier than tellurium, r²SCAN's split-off energies were typically 5% under the measured ones (in Carrier and Wei, arXiv:cond-mat/0403409), while its gaps are usually too narrow, and its spin splittings have had only one test against measurement (Sakano et al., arXiv:1205.3005)."}, "notes": ["The bands, and so the gap, were made self-consistent with spin–orbit coupling, with no atom moved.", "The remaining notes are on the crystal's structure and ground state.", "The gap in r²SCAN is typically 20 to 30% too narrow, by our tests."], "values": {"r²SCAN_gap_without_the_coupling_eV": 6.38, "r²SCAN_gap_with_the_coupling_eV": 6.38, "valence_top_at": "Γ", "conduction_bottom_at": "Γ", "valence_spin_splitting_meV": 0, "valence_spin_splitting_coefficient_α_eV_Å": "under 0.05", "conduction_spin_splitting_meV": 0, "conduction_spin_splitting_coefficient_α_eV_Å": "under 0.05"}, "structure": {"cell": {"a": 5.188, "c": 7.592}, "sites": [["Mg", "2a", 0, 0, 0], ["S", "2c", 0, 0.5, 0.25], ["O", "8g", 0.1072, 0.2931, 0.1392]], "relaxed_in": "r²SCAN", "starting_structure": "a calculated one from the Open Quantum Materials Database"}, "ground_state": {"method": "r²SCAN", "program": "dft", "energy_above_hull_meV_per_atom": 63, "magnetic_order": "none"}, "notes_on_the_results": {"notes": ["Without the coupling, neither edge is a threefold level that lies clear of the other bands, so no split-off energy is given.", "Spins at the valence edge: the band's two branches lie within 1 meV of each other. Near Γ they have no splitting that is linear in k, or one with a coefficient under 0.05 eV Å.", "Spins at the conduction edge: the band's two branches lie within 1 meV of each other. Near Γ they have no splitting that is linear in k, or one with a coefficient under 0.05 eV Å.", "The remaining notes are on the crystal's structure and ground state.", "The crystal lies 63 meV per atom above another structure of this formula, a measured one (COD 2300128) in space group Cmcm."]}, "run_times": {"this_property": ["r²SCAN+SOC single point with band energies (6 atoms, 108 k-points, with a search for the band edges over many further k-points): 6 s on 16 vCPUs (Intel Xeon)."]}}